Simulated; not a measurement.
{"formula": "MgNi3Al2", "space_group": "P4/mmm", "property": "plasma frequency and Fermi velocity", "method": {"name": "r²SCAN", "program": "The DFT code and BoltzTraP2 26.3.1", "known_error": "In our tests on 28 metals, its plasma frequencies missed the measured ones by 13% in the median and were mostly too high, most of all in the magnets Fe and FeSn, at 1.7 and 2.6 times the measured."}, "notes": ["BoltzTraP2 interpolated the bands from 1598 irreducible k-points. The sums over the Fermi surface are at 300 K, without spin–orbit coupling. The plasma frequency is Drude's, unscreened. All electrons are taken to have one mean free path λ, which isn't calculated. Correlations that make electrons heavier are left out."], "structure": {"cell": {"a": 2.86, "c": 9.127}, "sites": [["Mg", "1a", 0, 0, 0], ["Ni", "1d", 0.5, 0.5, 0.5], ["Ni", "2h", 0.5, 0.5, 0.1935], ["Al", "2g", 0, 0, 0.3408]], "relaxed_in": "r²SCAN", "starting_structure": "a calculated one from the Alexandria database"}, "values": {"plasma_frequency_eV": 5.97, "rms_fermi_velocity_1e5_m_per_s": 5.94, "resistivity_times_mean_free_path_1e-16_ohm_m2": 8.71, "lowest_plasma_frequency_eV": 5.38, "highest_plasma_frequency_eV": 6.24, "resistivity_times_mean_free_path_along_best_axis_1e-16_ohm_m2": 7.6, "resistivity_times_mean_free_path_along_worst_axis_1e-16_ohm_m2": 12.3}, "ground_state": {"method": "r²SCAN", "program": "dft", "energy_above_hull_meV_per_atom": 3, "magnetic_order": "none"}, "notes_on_the_results": {"notes": ["The plasma frequency is 6.24 eV in the ab plane and 5.38 along c, with a root mean square of 5.97. On their own k-mesh, these sums have 0.48 states per eV and atom at the Fermi level.", "The resistivity times λ is 7.60 × 10⁻¹⁶ Ω m² in the ab plane and 12.3 along c, with a harmonic mean of 8.71."]}, "run_times": {"this_property": ["r²SCAN single point with band energies, 5 runs (6 atoms, 588 k-points): from 10 s (bands at 110 k-points) to 16 s (bands at 320 k-points) on 4 vCPUs (AMD EPYC), summing to 63 s.", "r²SCAN single point with band energies, 2 runs (6 atoms, 588 k-points): 8 s (bands at 612 k-points) and 11 s (bands at 1,598 k-points) on 16 vCPUs.", "BoltzTraP2, band interpolation and Boltzmann transport, 4 runs (6 atoms, 5 bands): from 12 s (110 irreducible k-points) to 29 s (1,598 irreducible k-points) on 4 vCPUs (AMD EPYC), summing to 66 s.", "Together these used 14 vCPU-minutes."]}}